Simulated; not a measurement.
{"formula": "Ag3ReBr2Cl6", "space_group": "C2/m", "property": "magnetic ground state among collinear orders", "method": {"name": "r²SCAN+rVV10", "program": "dft", "known_error": "On oxides and halides that come out as metals without a U in our tests, it told rightly whether a magnet has a net moment or is an antiferromagnet in 25 of 44, and gave moments to 32 of 38 that have no magnetic order. Its competing phases and elements may have used any of our builds. Put on one zero, their energies agreed within 0.13 meV per atom in nine of ten, but about one magnetic run in fifty ended in another state."}, "notes": ["The moments are spins alone, and a site's is that within a sphere whose radius is about 0.4 of its atom's shortest bond. That holds only a third to three quarters of a 4d or 5d ion's spin.", "A label such as Ag1 counts that element's sites, in the structure's order.", "The values with spin–orbit coupling rest on a further run, with no atom moved and the spins started along c. All the others leave it out.", "The polarisation is averaged over about 0.1 eV.", "Without a U, r²SCAN+rVV10 can turn an insulating oxide or halide with moments into a metal.", "The magnetic orders were compared without spin–orbit coupling, which is strong on Re, and can change which is lowest.", "r²SCAN+rVV10 can give a metal moments that are too large, or that the real one lacks, and can choose the wrong order."], "caution": "Some of these results are doubtful; see the notes after them.", "values": {"magnetic_order": "ferromagnetic", "kind_of_order_is_decided_in_this_method": true, "net_moment_μB_per_formula_unit": 2.0, "magnetisation_T": 0.08, "site_moments_μB": {"Ag1": -0.03, "Ag2": -0.08, "Re": 1.47, "Br": -0.06, "Cl2": 0.03}, "spin_polarisation_at_fermi_level_percent": 100, "whole_band_gap_of_the_insulating_spin_eV": 1.16, "with_spin_orbit": {"sizes_of_spin_moments_μB": {"Re": 1.42}, "net_spin_moment_μB_per_formula_unit": 1.94}, "without_it_on_the_same_k_points": {"sizes_of_spin_moments_μB": {"Re": 1.47}, "net_spin_moment_μB_per_formula_unit": 2.0}, "list_of_orders": [{"order": "parallel spins", "energy_meV_per_magnetic_atom": 0}, {"order": "spins opposed in all of the Re–Re pairs at 5.70 Å, none at 7.22 Å and none at 7.91 Å", "energy_meV_per_magnetic_atom": 11.4}, {"order": "spins opposed in none of the Re–Re pairs at 5.70 Å, half at 7.22 Å and 1/4 at 7.91 Å", "energy_meV_per_magnetic_atom": 22}, {"order": "spins opposed in none of the Re–Re pairs at 5.70 Å, all at 7.22 Å and half at 7.91 Å", "energy_meV_per_magnetic_atom": 42}]}, "structure": {"cell": {"a": 14.086, "b": 7.224, "c": 5.703, "beta": 93.25}, "sites": [["Ag", "2a", 0, 0, 0], ["Ag", "4f", 0.25, 0.25, 0.5], ["Re", "2d", 0, 0.5, 0.5], ["Br", "4i", 0.1813, 0, 0.2073], ["Cl", "4i", 0.3734, 0, 0.7447], ["Cl", "8j", 0.0775, 0.2687, 0.7275]], "relaxed_in": "r²SCAN+rVV10", "starting_structure": "a calculated one from the Alexandria database"}, "ground_state": {"method": "r²SCAN+rVV10", "program": "dft", "energy_above_hull_meV_per_atom": 0}, "notes_on_the_results": {"notes": ["By their coarse meshes of k-points, the list's energies can be several meV off.", "This is the lowest state found from 20 collinear starts. The list's distances and energies, per Re, are from rougher runs with fewer k-points, on the structure relaxed from parallel spins. With the full k-points, and relaxed only where that promised a gain, the best other state lies 11.8 meV per Re higher. The list leaves out further states, from +46 up.", "The ground state's Fermi level lies about 0.5 eV below a gap of about 0.5 eV, with 1 hole between them for every 12 atoms. It is a half-metal, with its gap in the minority spin."]}}